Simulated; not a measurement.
{"step": "H2* + Cl* → HCl* + H*", "covered_by": "Cl*, 7 in the cell, or 7.0 a nm²", "face": "Rh(111)", "about": "Part of a network of reactions for the thermal atomic layer deposition of Rh on itself. The slab was cut from the crystal at rev-vdW-DF2's lattice (a = 3.811 Å), and is 6.6 Å thick, with its lowest 50% of atoms held. In rev-vdW-DF2's tests of this slab with Cl, CO and an adatom, a finer k-mesh than the energies' moved an energy of adsorption by up to 0.01 eV (0.6%), a wider cell (where the site was the same) by 0.04 eV (2.1%), and more held layers by 0.06 eV (3.0%), where the percentages are of those energies' mean size. The clean slab has no moment in rev-vdW-DF2, but r²SCAN+rVV10 has a magnetic state that is 3 meV an atom lower, which isn't used.", "method": "Plane-wave PAW DFT in our DFT code. rev-vdW-DF2 made the structures and vibrations, from starts that learned potentials proposed, and r²SCAN+rVV10, optB88-vdW and RPBE are single points on those structures. optB88-vdW is close kin to rev-vdW-DF2, so their agreement shows little. RPBE has no dispersion, so it binds large fragments too weakly, to the slab and to each other. A star marks what is adsorbed. Energies are electronic, with no zero-point energy unless they say so. PET-MAD ran with D3 dispersion. The slab is Rh64, with its lowest 32 atoms held, in a cell of 1.01 nm² by 22.5 Å, with a dipole correction. Its k-mesh is 2×2 shifted for structures and 3×3 shifted for energies, which are extrapolated from a Gaussian smearing of 0.2 eV. Each energy had a search for lower electronic states. rev-vdW-DF2's also tested for a magnet, and the other methods have spin only where it found one. In a bond or a structure the slab's atoms are marked (s) and the layer's (l), and z is from the slab's highest atom under the layer alone. Atoms count as bonded within 1.22 times the sum of their covalent radii plus 0.1 Å, and hollows of different stacking aren't told apart. Wavenumbers are with the slab held still, so by the reduced mass the stretch of a bond to one of its atoms is too low, by up to about half where that atom is much the lighter. The layer is held still too, so the stretch of a heavy atom's bond to one of its light atoms can be several times too low. The layer's copies are spectators, and whatever the equation names is added to them. Every structure has that same count, which stay whole on the slab but are arranged anew, and its energy is taken against the layer alone, as its own search arranged it, which needn't be the lowest way. What is added can squeeze the spectators into the rest of a small cell, which can cost more than on a wide face at this coverage. Only a metal atom that is added, bare or in a complex, may bond to spectators, and not if one of its ligands is their like. Any other bond to one counts as another species, and so as another step. Whether such a layer would form, or last at a process's temperature, isn't tested here. Each reactant and product is at its lowest found, in a cell of its own with the whole layer. But H2* was sought by landing the free molecule, so a lower form may lie behind a barrier. A path may pass through such a form, and the values still count from the given one.", "the_layer_alone_in_rev-vdW-DF2": {"copies_by_their_bonds": {"Cl to 2 Rh": 5, "Cl to 3 Rh": 2}}, "search": "The learned potential PET-MAD began 18 scans and 40 guesses with the bonds half made, tried tops in 48 further arrangements of the spectators, and refined the lowest. DFT tried 3 of its lowest paths, and a lower one may exist. Moves between sites, of the spectators too, are taken to be faster than the step.", "known_errors": ["Against 15 barriers of small molecules on Ru, Rh, Ir and NiAl, derived from measurements (three are those of functionals that match molecular beams, one of them RPBE), the mean absolute error was 0.41 eV (46% of the mean size) in rev-vdW-DF2, 0.50 (55%) in r²SCAN+rVV10, 0.35 (39%) in optB88-vdW and 0.16 (18%) in RPBE. On average rev-vdW-DF2 put the 7 from the gas 0.56 eV (77%) too low, the 5 splittings on the surface 0.29 eV (31%) too low and the 3 recombinations 0.28 eV (22%) too high. In rev-vdW-DF2, 29 differences between them of over 0.2 eV (0.87 on average) were 58% off, and 86% had the right sign. So rev-vdW-DF2 missed our pass mark (0.2 eV and 25%, with differences under 50% off and 85% right in sign). RPBE met it. Trends between faces are barely tested. No measured case had a halogen, a precursor or a large ligand, or was on Mo or a silicide.", "That check is of clean faces. Among spectators only two values were checked, water's binding among O on Ru and CO's barrier to burning among O on Rh (with 0.44 of a layer, against the measured 0.5), and the mean absolute error was 0.18 eV (20% of the mean size) in rev-vdW-DF2, 0.33 (37%) in r²SCAN+rVV10, 0.18 (21%) in optB88-vdW and 0.27 (30%) in RPBE. These are too few for a pass.", "A lower arrangement may exist. A fragment that is no step's reactant has seldom had such a start.", "Of 161 random states and tops on covered faces, a search twice as long from another seed found one lower by over 0.1 eV for 29 (18%), by 1.12 eV at most, and only a higher one for 25. It found one for 1 of the 2 that had none.", "In 14 random cases with no spin in the narrower cells, VASP's r²SCAN+rVV10 gave the saddles' heights over their two ends within 0.008 eV of this program's on average (1.0% of their mean size), and 0.04 eV at worst."], "outcome": "The top is a saddle that was converged on DFT's forces, with a negative curvature along its mode. DFT relaxations from its two sides gave the structures before and after it. Those could stop at 0.05 eV/Å, so either may be a shelf and no true minimum.", "top_above_the_reactants_eV": {"covered": {"r²SCAN+rVV10": 0.76, "optB88-vdW": 0.86, "RPBE": 0.94}}, "top_above_the_products_eV": {"covered": {"r²SCAN+rVV10": 1.0, "RPBE": 1.38}}, "reaction_energy_eV": {"covered": {"rev-vdW-DF2": -0.15, "r²SCAN+rVV10": -0.24, "optB88-vdW": -0.09, "RPBE": -0.45, "range": "0.36 eV, 155% of their mean size (0.15 eV without RPBE)", "signs": "agree"}, "clean": {"r²SCAN+rVV10": 1.11, "optB88-vdW": 0.9, "RPBE": 0.76}}, "rates": {"about": "By transition-state theory, at kT/h over the highest in free energy of the top and the two sides, with no tunnelling, diffusion or count of equivalent paths. Where two fragments meet, a constant is per site, and is to be multiplied by both coverages. The adsorbate's atoms vibrate harmonically on a rigid slab, with imaginary modes and those under 50 cm⁻¹ raised to that, which understates the entropy of what is loosely bound. They leave out the layer's own vibrations and the entropy of its arrangements.", "°C": [200, 300, 400], "forward": {"rev-vdW-DF2_zero_point_change_to_the_top_eV": 0.01, "rev-vdW-DF2_prefactor_over_the_top_at_300_°C_per_s": "1.1e+11", "log10_rate_constant_per_s": {"rev-vdW-DF2": [2.6, 4.0, 4.9], "r²SCAN+rVV10": [3.0, 4.3, 5.2], "optB88-vdW": [1.9, 3.4, 4.5], "RPBE": [1.1, 2.8, 3.9], "range": [1.9, 1.5, 1.3], "range_without_RPBE": [1.1, 0.9, 0.7]}}, "backward": {"rev-vdW-DF2_zero_point_change_to_the_top_eV": -0.06, "rev-vdW-DF2_prefactor_over_the_top_at_300_°C_per_s": "3.7e+12", "log10_rate_constant_per_s": {"rev-vdW-DF2": [3.0, 4.7, 5.9], "r²SCAN+rVV10": [2.5, 4.3, 5.6], "optB88-vdW": [3.0, 4.7, 5.9], "RPBE": [-1.6, 0.9, 2.7], "range": [4.6, 3.8, 3.2], "range_without_RPBE": [0.5, 0.4, 0.3]}}}, "in_rev-vdW-DF2": {"apart": {"H2*": "it lies clear of the slab", "Cl*": "Cl to 2 Rh", "HCl*": "it lies clear of the slab", "H*": "H to 3 Rh"}, "along_the_path": {"before": {"eV_against_the_top_on_the_structures_mesh": -0.42, "parting_H1–H2_Å": 0.87, "forming_H1–Cl3_Å": 2.29, "bonded": "H to 1 Rh (×2); Cl to 1 Rh"}, "top": {"eV_against_the_top_on_the_structures_mesh": 0.0, "parting_H1–H2_Å": 1.7, "forming_H1–Cl3_Å": 1.34, "bonded": "H to 1 Rh; Cl to 1 Rh"}, "after": {"eV_against_the_top_on_the_structures_mesh": -0.56, "parting_H1–H2_Å": 3.67, "forming_H1–Cl3_Å": 1.3, "bonded": "H to 3 Rh"}}, "at_the_top": {"bonds_to_the_slab_Å": {"H2–Rh(s)": [1.6], "Cl3–Rh(s)": [2.57]}, "own_bonds_Å": {"H1–Cl3": 1.34}, "bader_charge_e": -0.03, "bader_charges_e": {"H1": 0.32, "H2": -0.09, "Cl3": -0.26}, "work_function_eV": {"the_layer_alone": 5.65, "with_it": 5.7}, "wavenumbers_cm-1": "317i 70 102 114 352 373 422 1844 2170", "to_the_nearest_spectators_Å": ["H2–Cl(l) 2.70", "H2–Cl(l) 3.25", "Cl3–Cl(l) 3.32"], "structure_Å": "H1 0.00 0.00 2.19; H2 -1.28 -0.76 1.37; Cl3 1.28 0.21 2.55; Rh(s) -1.09 0.00 -0.02; Rh(s) 1.57 0.03 0.00; Cl(l) -3.75 -0.21 2.32; Cl(l) -2.29 -3.80 1.93; Cl(l) 4.19 1.63 1.84"}}, "notes": ["H2* is bound differently on the clean face (H to 1 Rh (×2)), so the two faces' values are of unlike states.", "HCl* is bound differently on the clean face (Cl to 1 Rh), so the two faces' values are of unlike states.", "The clean face's top is no saddle."], "doubts": ["Some of these results are doubtful; see the notes after them."], "notes_on_the_results": {"doubts": ["On PET-MAD 30 of 40 starts of H2* on the clean face broke up, so it may split as it lands. Its state is only the lowest that stayed whole."]}, "run_times": ["a search for a fragment's layers with the learned potential PET-MAD (80 atoms): 1,320 s on 16 vCPUs (AMD EPYC).", "anneals by molecular dynamics, and relaxations with a learned potential, and not DFT (71 atoms): 82 s on one shared H100.", "relaxations with a learned potential, and not DFT (71 atoms): 2 s on one shared H100.", "rev-vdW-DF2 relaxation of a slab in our DFT code, 4 runs (71 atoms): 32 to 49 s each on 16 vCPUs (AMD EPYC).", "rev-vdW-DF2 single point on a slab in our DFT code, with a search for lower electronic states, 3 runs (71 to 74 atoms): 17 to 310 s each on 16 vCPUs (AMD EPYC).", "a search for a fragment's poses with the learned potential PET-MAD (66 atoms): 152 s on 16 vCPUs (AMD EPYC).", "a search for a step's saddles with the learned potential PET-MAD, 2 runs (67 to 74 atoms): 1,577 to 1,709 s each on 16 vCPUs (AMD EPYC).", "a search for a fragment's poses among spectators with the learned potential PET-MAD (73 atoms): 313 s on 16 vCPUs (AMD EPYC).", "rev-vdW-DF2 search for a saddle and its ends in our DFT code, with the learned potential PET-MAD choosing the steps (74 atoms): 1,226 s on 16 vCPUs (AMD EPYC).", "r²SCAN+rVV10 single point on a slab in our DFT code, with a search for lower electronic states, 2 runs (71 to 74 atoms): 145 to 217 s each on 16 vCPUs (AMD EPYC).", "optB88-vdW single point on a slab in our DFT code, with a search for lower electronic states, 2 runs (71 to 74 atoms): 54 to 63 s each on 16 vCPUs (AMD EPYC).", "RPBE single point on a slab in our DFT code, with a search for lower electronic states, 2 runs (71 to 74 atoms): 42 to 46 s each on 16 vCPUs (AMD EPYC).", "rev-vdW-DF2 force constants of an adsorbate by finite differences in our DFT code (74 atoms): 263 s on 16 vCPUs (AMD EPYC)."]}